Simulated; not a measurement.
{"material": "amorphous Al₄₈Ba₂₄Si₁₇Ca₁₁ oxide", "family": "silicate glasses and oxynitrides", "design": {"base": "Al", "second": "Si", "second_percent": 17, "third": "Ba", "third_percent": 24, "fourth": "Ca", "fourth_percent": 11, "nitrogen": 0}, "nominal_atomic_percent": {"Al": 19.92, "Ba": 9.96, "Ca": 4.56, "O": 58.51, "Si": 7.05}, "method": "One cell of this glass, which learned potentials quenched from the melt and DFT then relaxed. One cell's values scatter about the glass's. Springs kept the hot anions from pairing. So fast a quench leaves more disorder than a real glass has, and the composition may really crystallise or unmix. VASP then calculated the cells in r²SCAN+rVV10 at one k-point, without spin. A cell counts as relaxed if no force is over 0.15 eV/Å. A learned potential proposes how the ions follow a strain or a field, and directions in which it slides are pinned. That can leave one cell's modulus a fifth too high. The moduli are Voigt's averages, an upper bound. Neighbours are counted within 1.32 times the cation's usual distance to its three nearest anions, and their means are over the cations. The mean bond length averages each kind of bond's median. The formation energy is from the elements' crystals and molecules, whose runs had their own cutoff and k-meshes, with no correction. The electrons' responses are plain r²SCAN's. The spectrum is of independent electrons on a finer mesh, with the empty bands raised by HSE06's shift. Tauc's line is fitted where α is 30,000 to 200,000 per cm, and no gap is given where it ends well below the cells' lowest transitions. The index is at 633 nm, from ε∞ in a finite field, with that spectrum's dispersion.", "check_against_measurements": {"summary": "Against measurements on dense films and bulk glasses of oxides and oxynitrides, this method's mean error, and its root-mean-square error in a change, were: density 1% low and 5% (45 cases); Young's modulus 18% low and 21% (29 cases); index 1% high and 3% (34 cases); dielectric constant κ 3% low and 37% (76 cases); Tauc gap 13% low and 23% (31 cases, and 1 with no value). Over amorphous materials of all sorts, they were 1% high and 2% for 50 bond lengths, and 1% high and 13% for 53 coordination numbers. No formation energy or thermal conductivity was compared.", "properties": {"density": {"bar": "met", "least_change_taken_as_resolved": "12%"}, "Young's modulus": {"bar": "missed, with an error in a change of 21% (23% among films), against a bar of 11% and 64% for predicting no change", "least_change_taken_as_resolved": "26%"}, "refractive index": {"bar": "missed, with an error in a change of 4.1% among films, against a bar of 3.5% and 19% for predicting no change", "least_change_taken_as_resolved": "7%"}, "dielectric constant κ": {"bar": "missed, with an error in a change of 37% (45% among films), against a bar of 15% and 90% for predicting no change", "least_change_taken_as_resolved": "57%"}, "Tauc gap": {"bar": "missed, with an error in a change of 23%, against a bar of 9% and 39% for predicting no change", "least_change_taken_as_resolved": "26%"}, "mean bond length": {"bar": "missed, with an error in a change of 2.7% among films, against a bar of 2% and 22% for predicting no change", "least_change_taken_as_resolved": "4%"}, "mean coordination number": {"bar": "missed, with an error in a change of 13% (15% among films), against a bar of 10% and 69% for predicting no change", "least_change_taken_as_resolved": "17%"}}}, "atoms_in_the_cell": {"Al": 20, "Ba": 10, "Ca": 5, "O": 59, "Si": 7}, "density_g_per_cm3": 3.611, "youngs_modulus_gpa": 71.802, "mean_coordination": 5.095, "mean_bond_length_angstrom": 2.197, "formation_energy_ev_per_atom": -3.251, "bulk_modulus_gpa": 64.806, "shear_modulus_gpa": 27.294, "failures": [], "structure_from_the_learned_potential": {"cubic_cell_side_angstrom": 11.464, "positions_angstrom": {"Al": [[7.694, 6.249, 6.05], [10.229, 9.472, 7.59], [9.876, 8.98, 2.321], [10.07, 0.859, 8.437], [2.425, 7.097, 1.5], [5.196, 0.306, 9.278], [5.069, 4.404, 4.846], [3.522, 0.092, 0.29], [8.519, 9.381, 5.026], [7.107, 1.779, 9.914], [9.484, 0.788, 5.115], [3.487, 7.045, 10.313], [2.904, 7.452, 7.508], [9.535, 5.294, 10.951], [4.743, 8.985, 0.849], [0.563, 11.116, 3.487], [7.845, 7.49, 0.957], [11.164, 6.146, 2.011], [9.257, 6.484, 8.158], [8.439, 5.18, 2.95]], "Ba": [[6.811, 0.242, 2.865], [3.48, 1.12, 5.131], [6.404, 8.23, 9.377], [10.639, 3.685, 7.196], [5.233, 7.674, 4.254], [9.051, 10.871, 11.06], [11.405, 6.934, 5.142], [1.297, 3.445, 10.58], [5.625, 4.5, 8.148], [5.431, 5.192, 0.981]], "Ca": [[1.493, 11.076, 9.453], [7.442, 0.811, 7.248], [0.14, 7.518, 10.173], [10.351, 2.609, 2.584], [2.308, 4.456, 3.573]], "O": [[3.742, 3.663, 5.873], [8.093, 4.793, 4.645], [9.322, 10.71, 8.42], [3.658, 0.229, 10.003], [8.663, 9.726, 3.291], [2.003, 3.715, 8.035], [11.411, 9.797, 10.741], [1.247, 8.201, 0.789], [5.459, 10.742, 7.862], [2.902, 10.594, 7.064], [1.967, 10.775, 0.4], [1.911, 0.56, 2.893], [10.023, 1.228, 6.709], [4.863, 10.288, 5.311], [7.675, 3.862, 2.027], [10.701, 0.668, 3.878], [9.166, 8.64, 0.78], [7.598, 7.917, 5.371], [3.016, 1.744, 0.679], [10.178, 4.902, 2.808], [5.997, 5.575, 5.803], [10.98, 5.949, 0.277], [8.551, 1.49, 1.265], [8.673, 2.215, 4.351], [1.383, 6.188, 2.59], [4.402, 8.402, 7.268], [2.851, 6.032, 0.167], [9.515, 5.957, 6.492], [3.162, 5.881, 6.891], [3.455, 2.574, 3.13], [10.557, 7.537, 2.892], [6.107, 2.952, 4.585], [2.215, 7.371, 9.105], [5.819, 1.875, 8.688], [1.076, 2.957, 1.998], [6.606, 0.117, 10.34], [7.749, 3.075, 6.679], [6.39, 8.409, 0.687], [9.503, 3.635, 0.117], [7.573, 6.591, 2.445], [1.232, 4.518, 5.613], [10.05, 5.356, 9.262], [4.715, 10.727, 1.261], [0.446, 10.128, 7.602], [10.043, 8.004, 8.524], [4.919, 6.188, 9.826], [8.098, 11.137, 5.368], [1.247, 10.443, 4.96], [10.029, 9.194, 5.885], [7.516, 6.437, 7.9], [1.841, 8.281, 6.353], [6.92, 2.995, 11.145], [4.417, 5.27, 3.5], [3.865, 7.955, 2.014], [0.035, 1.319, 9.301], [8.077, 6.242, 11.185], [8.651, 1.676, 9.143], [11.381, 10.114, 2.053], [4.044, 8.662, 10.744]], "Si": [[4.467, 9.962, 6.824], [2.346, 1.953, 2.147], [7.639, 3.261, 5.099], [1.529, 9.862, 6.429], [8.155, 2.981, 0.75], [0.806, 9.728, 0.641], [2.477, 4.426, 6.676]]}}, "structure_relaxed_by_dft": {"cubic_cell_side_angstrom": 11.438, "positions_angstrom": {"Al": [[7.678, 6.225, 6.037], [10.214, 9.453, 7.572], [9.85, 8.962, 2.32], [10.035, 0.851, 8.43], [2.421, 7.085, 1.505], [5.179, 0.296, 9.252], [5.058, 4.382, 4.83], [3.515, 0.094, 0.28], [8.497, 9.361, 5.014], [7.078, 1.779, 9.892], [9.468, 0.782, 5.107], [3.467, 7.026, 10.289], [2.904, 7.43, 7.476], [9.52, 5.282, 10.933], [4.731, 8.97, 0.849], [0.565, 11.093, 3.466], [7.825, 7.471, 0.954], [11.145, 6.137, 2.019], [9.244, 6.462, 8.143], [8.427, 5.176, 2.955]], "Ba": [[6.784, 0.273, 2.891], [3.446, 1.108, 5.106], [6.378, 8.217, 9.348], [10.615, 3.664, 7.182], [5.219, 7.655, 4.252], [9.005, 10.835, 11.047], [11.387, 6.903, 5.142], [1.206, 3.451, 10.572], [5.62, 4.486, 8.134], [5.43, 5.198, 0.97]], "Ca": [[1.486, 11.062, 9.436], [7.417, 0.805, 7.232], [0.148, 7.499, 10.152], [10.328, 2.605, 2.583], [2.309, 4.449, 3.56]], "O": [[3.734, 3.641, 5.86], [8.074, 4.791, 4.642], [9.288, 10.675, 8.409], [3.639, 0.21, 9.966], [8.628, 9.707, 3.278], [1.985, 3.715, 8.028], [11.377, 9.774, 10.707], [1.243, 8.182, 0.789], [5.468, 10.698, 7.848], [2.913, 10.568, 7.045], [1.956, 10.763, 0.404], [1.902, 0.573, 2.871], [10.01, 1.212, 6.702], [4.876, 10.28, 5.284], [7.673, 3.857, 2.031], [10.68, 0.67, 3.87], [9.156, 8.604, 0.777], [7.582, 7.897, 5.364], [3.013, 1.751, 0.65], [10.165, 4.896, 2.823], [5.982, 5.552, 5.793], [10.96, 5.936, 0.289], [8.532, 1.48, 1.265], [8.669, 2.218, 4.354], [1.384, 6.184, 2.604], [4.404, 8.37, 7.227], [2.841, 6.017, 0.173], [9.495, 5.928, 6.482], [3.136, 5.866, 6.839], [3.46, 2.578, 3.104], [10.536, 7.526, 2.901], [6.099, 2.932, 4.578], [2.207, 7.347, 9.071], [5.795, 1.863, 8.661], [1.071, 2.966, 1.973], [6.581, 0.118, 10.324], [7.733, 3.078, 6.682], [6.369, 8.373, 0.668], [9.496, 3.624, 0.121], [7.562, 6.583, 2.445], [1.216, 4.468, 5.587], [10.045, 5.336, 9.247], [4.71, 10.707, 1.257], [0.45, 10.118, 7.586], [10.05, 7.975, 8.494], [4.902, 6.179, 9.795], [8.075, 11.115, 5.357], [1.261, 10.438, 4.942], [10.015, 9.179, 5.865], [7.504, 6.423, 7.891], [1.837, 8.265, 6.332], [6.902, 3.002, 11.121], [4.41, 5.261, 3.486], [3.856, 7.947, 2.016], [0.025, 1.318, 9.294], [8.059, 6.217, 11.163], [8.626, 1.681, 9.13], [11.344, 10.096, 2.044], [4.018, 8.642, 10.726]], "Si": [[4.477, 9.939, 6.797], [2.346, 1.959, 2.119], [7.627, 3.258, 5.098], [1.533, 9.849, 6.411], [8.141, 2.974, 0.751], [0.797, 9.711, 0.637], [2.463, 4.4, 6.656]]}}, "run_times": ["melt and quench on the learned potential PET-MAD-S 1.6 (with VASP's single points, to correct its pressure), 6 runs (99 to 101 atoms): 3,459 to 3,649 s each on 4 vCPUs (Intel Xeon).", "r²SCAN+rVV10 relaxation in VASP, 6 runs (99 to 101 atoms): 248 to 755 s each on 16 vCPUs (AMD EPYC, Intel Xeon).", "r²SCAN response to a field in VASP, 4 runs (99 to 101 atoms): 1,194 to 1,779 s each on 16 vCPUs (AMD EPYC, Intel Xeon).", "r²SCAN+rVV10 force constants in VASP, 4 runs (99 to 101 atoms): 480 to 878 s each on 16 vCPUs (AMD EPYC, Intel Xeon).", "r²SCAN+rVV10 elastic constants in VASP, 6 runs (99 to 101 atoms): 699 to 1,155 s each on 16 vCPUs (AMD EPYC, Intel Xeon).", "HSE06 levels in VASP, 4 runs (99 to 101 atoms): 233 to 326 s each on 16 vCPUs (AMD EPYC, Intel Xeon).", "r²SCAN optical spectrum in VASP, 4 runs (99 to 101 atoms): 517 to 792 s each on 16 vCPUs (AMD EPYC, Intel Xeon)."]}